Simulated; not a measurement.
{"subject": "β-Ga₂O₃ with Ge on 4.17% of the Ga sites (1.6×10²¹ cm⁻³)", "series": ["Dopants on 4.17% of the Ga sites of β-Ga₂O₃ (1.6×10²¹ cm⁻³)", "Ge on Ga in β-Ga₂O₃"], "host": {"name": "β-Ga₂O₃", "space_group": "C2/m", "conventional_vectors_ang": {"a": [12.256, 0.0, 0.005], "b": [0.0, 3.04, 0.0], "c": [-1.389, 0.0, 5.641]}, "about": "Its lattice was relaxed beforehand in our DFT code, with r²SCAN.", "conduction_edge_at": "Γ", "valence_edge_at": "a point 0.70 Å⁻¹ from Γ"}, "cell": {"about": "One neutral dopant in a periodic cell with the undoped lattice, so the dopants form an ordered array, all of them substitutional, with no pairs, clusters or compensating defects. It doesn't show whether so much can be dissolved, or how much of it would be active in a real sample. In particular, one neutral dopant can't form a negative DX centre by taking another's electron.", "formula": "Ga23O36Ge", "nearest_dopants_apart_ang": 8.7, "vectors_ang": [[4.74, 4.56, 5.643], [-4.74, 4.56, -5.643], [-7.517, 4.56, 5.638]]}, "structure": {"method": "r²SCAN in VASP 6.6.1 (our patched build), on a k-mesh of 3×3×3, through Γ, with our own optimiser. PBEsol first relaxed 12 starts with no symmetry in a cell of 60 atoms: the dopant on each of the 2 distinct sites, and on the best one or two, with its neighbours moved out or in, with a bond broken in either of two ways, and shaken. r²SCAN then relaxed the lowest few there, each with the symmetry that it nearly had, and the best once more with no symmetry and a bond stretched. A form with less symmetry is taken only if it's lower by about 0.03 eV. In r²SCAN, a dopant whose valence differs from the replaced atom's began with a moment, and unless one is given lost it, or was lower without it. A hybrid's own relaxation, which wasn't run, might trap a carrier that this leaves free.", "site": "Ga 4i, beside 4 O", "point_group": "m", "keeps_the_site's_symmetry": true, "dopant's_move_ang": 0.01, "bonds_ang": ["O 1.774", "O 1.782", "O 1.782", "O 1.796"], "the_replaced_atom's_bonds_ang": ["O 1.836", "O 1.841", "O 1.841", "O 1.869"], "atoms_near_the_dopant_ang": ["Ge 0.000 0.000 0.000", "O 0.460 0.000 1.714", "O -0.968 -1.469 -0.278", "O -0.968 1.470 -0.278", "O 1.277 0.000 -1.263", "Ga 0.020 3.050 -0.006", "Ga 0.020 -3.050 -0.006", "O 2.839 1.519 0.531", "O 2.839 -1.519 0.531", "Ga 3.229 0.000 -0.618", "O -3.264 0.000 0.528", "Ga 0.093 1.541 2.948", "Ga 0.093 -1.541 2.948", "Ga -2.941 -1.513 -0.634", "Ga -2.941 1.513 -0.634", "O -2.743 0.000 -2.020", "O -0.412 -1.518 -3.039", "O -0.412 1.519 -3.039", "Ga 1.498 1.543 -2.744", "Ga 1.498 -1.543 -2.744", "O -1.802 -1.519 2.582", "O -1.802 1.519 2.582", "O 0.470 3.034 1.768", "O 0.470 -3.034 1.768", "O 1.323 -3.034 -1.334", "O 1.323 3.034 -1.334", "Ga -1.415 0.000 -3.345", "Ga -2.813 0.000 2.311"], "other_forms": [{"energy_over_it_eV": 0.09, "site": "Ga 4i, beside 6 O", "point_group": "m", "keeps_the_site's_symmetry": true, "dopant's_move_ang": 0.02, "bonds_ang": ["O 1.885", "O 1.885", "O 1.892", "O 1.948", "O 1.993", "O 1.993"]}], "notes": ["Another site or form lies close, and the other methods might prefer it."]}, "lattice_strain": {"method": "r²SCAN in VASP 6.6.1 (our patched build): the doped cell's stress, less the undoped cell's and corrected for the plane waves' cutoff and the forces left on its atoms, over the host's stiffness. This is the strain that would free the cell, to first order, averaged over the dopant's orientations. It includes the free carriers' own effect. The bands below are at the undoped lattice, and the gap's further change is the undoped host's under this strain, in r²SCAN.", "known_error": "Against measured lattices, for 17 dopants in Si, Ge, diamond, GaAs, GaSb and two oxides, the median error in the strain over the dopants' density was 0.25 Å³, or 9%, with every sign right, which passed our check. In those oxides, Nb's in SrTiO₃ was 1% too large, and Sn's in In₂O₃ 37% too small. It has no layered host.", "mean_linear_strain_percent": 0.286, "by_axis_percent": {"along a": 0.454, "along b": 0.166, "normal to a and b": 0.236}, "linear_strain_over_the_dopants'_density_ang3": 1.8, "gap's_further_change_eV": -0.069}, "bands": {"method": "Each method is a self-consistent run in VASP 6.6.1 (our patched build) on the structure above, with a Gaussian smearing of 0.08 eV and no spin–orbit coupling. Our own script unfolds its orbitals by projecting them on the host's Bloch states. A doped cell's band edge is where most of the weight of the host's edge state has gone, so the dopant's own states may lie in the gap beyond it. Where the dopant splits degenerate states, an edge or valley is the mean of those that fold onto one k-point of the cell. Changes are from the same cell with no dopant, and an edge's own shift is against the mean potential at the cores of the host's atoms beyond the dopant's neighbours. A share on an atom is that of the weight within all the atoms' spheres. Carriers count as free where over half of their orbital (or 35%, if that gives a whole number of them) lies on the host's few states nearest the edge, or nearly all on its nearest dozen, and the edge itself holds some. Two filled orbitals that share one such state evenly count as one. The plane waves reach 430 eV, with the PAW files Ga_d_GW, Ge_d_GW and O_GW. The undoped host's Fermi surface for that many carriers comes from fine k-meshes of its primitive cell, in the same method, at 0 K, and gives the rigid bands' values. The unfolded band's shift and slope at one pair of k-points then give the values with the dopant, and those with the same carriers in a uniform background in its place. Those points lie away from the array's Bragg planes, on HSE06's surface for the nearest of 0.5, 1, 2 or 3 carriers in the cell. An ordered array also slows an orbital just by mixing in the host's states that it folds nearby, as a random alloy wouldn't. So the slope is divided by that which the same mixture of up to 14 of the nearest would have in the rigid bands. The Fermi level and the edges keep the array's repulsion between those states, except among nearly level ones, whose mean is taken. The optical mass is ne²/ε₀ωp², with ωp unscreened, so a measured plasma edge lies lower by about √ε∞. It has no enhancement by phonons. None of these functionals has the carriers' dynamical screening, which narrows a real doped crystal's gap, and only the hybrid has part of their exchange. The absorption edge is the lowest vertical transition that the carriers don't block, whether or not it's allowed, with no excitons or band tails. The band that holds no carriers is taken to shift as its edge does. The array folds host states near the conduction edge onto each other, and the dopant's self-consistent potential mixes them. The scattering potential is the root-mean-square matrix element between those that first become nearly level, about 1.21 eV from the edge and 0.67 Å⁻¹ apart, times the cell's volume. Where a second band is nearly level at the same wavevector, the mean includes the element with it too, which may be zero by symmetry. In the Born approximation the rate of scattering between them goes as its square. It isn't a mobility, and says nothing of scattering between other states. It's left out where the dopant mixes them strongly with further levels.", "known_error": "The masses missed our check against measured plasma energies: for 10 pairs of host and dopant, HSE06's median error was 32%, and the meta-GGAs' 19 to 34%. In HSE06, Mo in In₂O₃ got no mass, and counts as a miss. P in Ge was within 1%, Sn in In₂O₃ about 10% too light, C in GaAs 45% too heavy, and Nb in SrTiO₃ 65% too light. Two labs' masses for Al in ZnO themselves differ by a factor of 1.8. The rise of the absorption edge, or of the Fermi level over the valence edge, missed our check: for 10 donors in oxides and GaN, HSE06's was always above the measured one, by a median of 0.24 eV, or 82%, and the meta-GGAs' by 0.23 to 0.29 eV. It had the right order in 39 of the 41 pairs of one lab's samples that differ by over 0.05 eV. The gap's narrowing by carriers missed our check: for Si in β-Ga₂O₃ and Zn in GaAs, HSE06 gave only about 12% of that inferred from measurements, and the meta-GGAs about 5%. In our tests on F in ZnO and Al in Si, a cutoff of 620 eV with finer grids moved the meta-GGAs' change of gap, Fermi level and mass by at most 1%. For Al in 54 atoms of Si, a finer k-mesh moved HSE06's by 3%, 1% and under 1%. The array's shape matters. For 147 dopants in two shapes of cell, scaled to one concentration, r²SCAN's change of gap differed by a median of 0.012 eV (28% of it), and for one in ten by over 0.04 eV, or more than its own size. Between two shapes of cell, for 120 donors and acceptors in r²SCAN, the dopant's effect on the Fermi level differed by a median of 0.006 eV (2% of its depth), and for one in ten by over 0.04 eV (9%). Its effect on the mass differed by under 4% of the mass for nine in ten.", "HSE06, a screened hybrid": {"k_mesh": "2×2×2, shifted off Γ", "spin": "It was run without spin.", "outcome": "Each dopant gives 1 free electron to the host's conduction band, or 1.6×10²¹ cm⁻³.", "undoped_gap_eV": 4.149, "gap_change_eV": -0.268, "conduction_edge": {"shift_eV": -0.322, "weight_kept_percent": 98, "on_the_dopant_percent": 4.2}, "valence_edge": {"shift_eV": -0.055, "weight_kept_percent": 97, "on_the_dopant_percent": 0.1, "split_between": [{"shift_eV": -0.082, "weight_percent": 26}, {"shift_eV": -0.034, "weight_percent": 66}]}, "free_electrons": {"with_the_dopant": {"fermi_level_above_the_conduction_edge_eV": 1.409, "fermi_level_above_the_valence_edge_eV": 5.291, "absorption_edge's_rise_eV": 1.155, "optical_mass_in_electron_masses": 0.451, "unscreened_plasma_energy_eV": 2.2}, "undoped_in_a_uniform_background": {"gap_change_eV": -0.168, "fermi_level_above_the_conduction_edge_eV": 1.434, "absorption_edge's_rise_eV": 1.28, "optical_mass_in_electron_masses": 0.449, "unscreened_plasma_energy_eV": 2.21}, "undoped_with_rigid_bands": {"fermi_level_above_the_conduction_edge_eV": 1.371, "absorption_edge's_rise_eV": 1.385, "optical_mass_in_electron_masses": 0.465, "optical_mass_by_axis": {"along a": 0.481, "along b": 0.46, "normal to a and b": 0.456}, "unscreened_plasma_energy_eV": 2.17, "states_at_the_fermi_level_per_eV_cm3": 2.2e+21}}, "band_at_the_fermi_surface": {"slope_over_the_undoped_band's": 1.03, "with_only_the_seven_nearest_put_down_to_the_array": 1.02, "with_the_array's_own_slowing": 0.99, "weight_kept_percent": 94, "on_the_dopant_percent": 5.9, "mostly_in_its_shell": "s", "on_the_replaced_atom_when_undoped_percent": 2.0}, "scattering_potential_for_electrons_eV_ang3": 76.0}, "r²SCAN, a meta-GGA": {"k_mesh": "4×4×4, shifted off Γ", "spin": "It was run without spin.", "outcome": "Each dopant gives 1 free electron to the host's conduction band, or 1.6×10²¹ cm⁻³.", "undoped_gap_eV": 2.964, "gap_change_eV": -0.119, "conduction_edge": {"shift_eV": -0.172, "weight_kept_percent": 98, "on_the_dopant_percent": 4.1}, "valence_edge": {"shift_eV": -0.053, "weight_kept_percent": 97, "on_the_dopant_percent": 0.1}, "free_electrons": {"with_the_dopant": {"fermi_level_above_the_conduction_edge_eV": 1.338, "fermi_level_above_the_valence_edge_eV": 4.183, "absorption_edge's_rise_eV": 1.224, "optical_mass_in_electron_masses": 0.486, "unscreened_plasma_energy_eV": 2.12}, "undoped_in_a_uniform_background": {"gap_change_eV": -0.02, "fermi_level_above_the_conduction_edge_eV": 1.364, "absorption_edge's_rise_eV": 1.349, "optical_mass_in_electron_masses": 0.483, "unscreened_plasma_energy_eV": 2.13}, "undoped_with_rigid_bands": {"fermi_level_above_the_conduction_edge_eV": 1.358, "absorption_edge's_rise_eV": 1.363, "optical_mass_in_electron_masses": 0.484, "optical_mass_by_axis": {"along a": 0.501, "along b": 0.479, "normal to a and b": 0.474}, "unscreened_plasma_energy_eV": 2.13, "states_at_the_fermi_level_per_eV_cm3": 2.3e+21}, "rigid_bands'_change_with_spin_orbit_coupling": {"fermi_level's_depth_eV": 0.0, "optical_mass_percent": 0}}, "band_at_the_fermi_surface": {"slope_over_the_undoped_band's": 1.0, "with_only_the_seven_nearest_put_down_to_the_array": 0.99, "with_the_array's_own_slowing": 0.96, "weight_kept_percent": 94, "on_the_dopant_percent": 5.9, "mostly_in_its_shell": "s", "on_the_replaced_atom_when_undoped_percent": 2.0}, "scattering_potential_for_electrons_eV_ang3": 66.0}, "TASK, a meta-GGA made for band gaps": {"k_mesh": "4×4×4, shifted off Γ", "spin": "It was run without spin.", "outcome": "Each dopant gives 1 free electron to the host's conduction band, or 1.6×10²¹ cm⁻³.", "undoped_gap_eV": 4.058, "gap_change_eV": -0.167, "conduction_edge": {"shift_eV": -0.22, "weight_kept_percent": 97, "on_the_dopant_percent": 4.9}, "valence_edge": {"shift_eV": -0.053, "weight_kept_percent": 97, "on_the_dopant_percent": 0.1, "split_between": [{"shift_eV": -0.08, "weight_percent": 17}, {"shift_eV": -0.036, "weight_percent": 75}]}, "free_electrons": {"with_the_dopant": {"fermi_level_above_the_conduction_edge_eV": 1.246, "fermi_level_above_the_valence_edge_eV": 5.137, "absorption_edge's_rise_eV": 1.086, "optical_mass_in_electron_masses": 0.495, "unscreened_plasma_energy_eV": 2.1}, "undoped_in_a_uniform_background": {"gap_change_eV": -0.056, "fermi_level_above_the_conduction_edge_eV": 1.288, "absorption_edge's_rise_eV": 1.239, "optical_mass_in_electron_masses": 0.489, "unscreened_plasma_energy_eV": 2.11}, "undoped_with_rigid_bands": {"fermi_level_above_the_conduction_edge_eV": 1.279, "absorption_edge's_rise_eV": 1.285, "optical_mass_in_electron_masses": 0.492, "optical_mass_by_axis": {"along a": 0.517, "along b": 0.482, "normal to a and b": 0.479}, "unscreened_plasma_energy_eV": 2.11, "states_at_the_fermi_level_per_eV_cm3": 2.4e+21}}, "band_at_the_fermi_surface": {"slope_over_the_undoped_band's": 0.99, "with_only_the_seven_nearest_put_down_to_the_array": 0.98, "with_the_array's_own_slowing": 0.93, "weight_kept_percent": 91, "on_the_dopant_percent": 7.8, "mostly_in_its_shell": "s", "on_the_replaced_atom_when_undoped_percent": 2.2}, "scattering_potential_for_electrons_eV_ang3": 82.0}, "LAK, a meta-GGA made for gaps and bonding": {"k_mesh": "4×4×4, shifted off Γ", "spin": "It was run without spin.", "outcome": "Each dopant gives 1 free electron to the host's conduction band, or 1.6×10²¹ cm⁻³.", "undoped_gap_eV": 3.243, "gap_change_eV": -0.112, "conduction_edge": {"shift_eV": -0.165, "weight_kept_percent": 98, "on_the_dopant_percent": 4.2}, "valence_edge": {"shift_eV": -0.053, "weight_kept_percent": 96, "on_the_dopant_percent": 0.1}, "free_electrons": {"with_the_dopant": {"fermi_level_above_the_conduction_edge_eV": 1.32, "fermi_level_above_the_valence_edge_eV": 4.451, "absorption_edge's_rise_eV": 1.212, "optical_mass_in_electron_masses": 0.485, "unscreened_plasma_energy_eV": 2.12}, "undoped_in_a_uniform_background": {"gap_change_eV": -0.009, "fermi_level_above_the_conduction_edge_eV": 1.343, "absorption_edge's_rise_eV": 1.338, "optical_mass_in_electron_masses": 0.482, "unscreened_plasma_energy_eV": 2.13}, "undoped_with_rigid_bands": {"fermi_level_above_the_conduction_edge_eV": 1.339, "absorption_edge's_rise_eV": 1.343, "optical_mass_in_electron_masses": 0.483, "optical_mass_by_axis": {"along a": 0.498, "along b": 0.477, "normal to a and b": 0.475}, "unscreened_plasma_energy_eV": 2.13, "states_at_the_fermi_level_per_eV_cm3": 2.3e+21}}, "band_at_the_fermi_surface": {"slope_over_the_undoped_band's": 1.0, "with_only_the_seven_nearest_put_down_to_the_array": 0.99, "with_the_array's_own_slowing": 0.96, "weight_kept_percent": 94, "on_the_dopant_percent": 5.9, "mostly_in_its_shell": "s", "on_the_replaced_atom_when_undoped_percent": 2.1}, "scattering_potential_for_electrons_eV_ang3": 66.0}, "agreement": "The methods agree on the number of free carriers. At the undoped lattice the gap narrows in HSE06, r²SCAN, TASK and LAK. Against the rigid bands', the optical mass changes by no more than 8% in HSE06, r²SCAN, TASK and LAK."}, "run_times": ["PBEsol relaxation of a doped cell in VASP, 12 runs (60 atoms): 198 to 410 s each on 8 vCPUs (AMD EPYC).", "r²SCAN relaxation of a doped cell in VASP, 5 runs (60 atoms): 1,303 to 3,603 s each on 32 vCPUs (AMD EPYC).", "r²SCAN bands of the doped cell in VASP (60 atoms): 1,109 s on 32 vCPUs (AMD EPYC).", "r²SCAN stress of the doped cell in VASP (60 atoms): 934 s on 32 vCPUs (AMD EPYC).", "r²SCAN stress of the undoped cell in VASP (60 atoms): 1,383 s on 32 vCPUs (AMD EPYC).", "r²SCAN bands of the undoped cell in VASP (60 atoms): 1,016 s on 32 vCPUs (AMD EPYC).", "r²SCAN bands of the undoped cell with carriers in a uniform background in VASP (60 atoms): 977 s on 32 vCPUs (AMD EPYC).", "TASK bands of the doped cell in VASP (60 atoms): 1,362 s on 32 vCPUs (AMD EPYC).", "TASK bands of the undoped cell in VASP (60 atoms): 1,125 s on 32 vCPUs (AMD EPYC).", "TASK bands of the undoped cell with carriers in a uniform background in VASP (60 atoms): 1,219 s on 32 vCPUs (AMD EPYC).", "LAK bands of the doped cell in VASP (60 atoms): 866 s on 32 vCPUs (Intel Xeon).", "LAK bands of the undoped cell in VASP (60 atoms): 1,066 s on 32 vCPUs (AMD EPYC).", "LAK bands of the undoped cell with carriers in a uniform background in VASP (60 atoms): 784 s on 32 vCPUs (AMD EPYC).", "HSE06 bands of the doped cell in VASP (60 atoms): 4,065 s on 32 vCPUs (AMD EPYC).", "HSE06 bands of the undoped cell in VASP (60 atoms): 4,177 s on 32 vCPUs (AMD EPYC).", "HSE06 bands of the undoped cell with carriers in a uniform background in VASP (60 atoms): 4,027 s on 32 vCPUs (AMD EPYC)."]}